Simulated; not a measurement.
{"formula": "Li2Ti6O13", "space_group": "C2/m", "property": "surface energy and band edges", "of": {"face": "(0 1 0)", "termination": "Li2Ti6O13, with Li2Ti6O13 at 1.87 Å beneath it as cut"}, "method": {"name": "r²SCAN on a slab, with HSE06 for the band edges that are marked so", "program": "dft", "known_error": "In our tests on ten faces, ionisation energies were on average 0.4 eV off in HSE06 and 0.8 in r²SCAN, and up to 1.1 and 1.7 too low (MgO), and seven faces' affinities 0.3 and 0.4 eV off on average, and up to 0.9 and 1.2; the surface energy is untested."}, "notes": ["The band edges are the crystal's own, and leave out the face's states in the gap.", "The cut breaks 8.6 Ti–O (1.94 to 1.96 Å) bonds per nm², for the two new faces together.", "The slab is bare and stoichiometric. A learned potential (PET-OMat) chose its cut and starting positions, from which r²SCAN relaxed it, with its middle held. A reconstruction may have been missed.", "The remaining notes are on the crystal's structure and ground state.", "In a wide-gap oxide of Ti, V, Nb, Ta, Mo or W, the gap in r²SCAN is typically 0 to 15% below the measured edge of absorption, by our tests."], "caution": "Some of these results are doubtful; see the notes after them.", "values": {"surface_energy_J_per_m2": 0.74, "ionisation_energy_eV": 7.25, "electron_affinity_eV": 3.82, "ionisation_energy_hse06_eV": 7.99, "electron_affinity_hse06_eV": 3.36, "gap_at_face_eV": 3.06, "filled_surface_states_above_valence_top_eV": 0.36, "tensile_surface_stress_averaged_over_directions_N_per_m": 2.0, "outer_atoms_move_out_from_slab_middle_A": {"Li": 0.47, "Ti": -0.09, "O": {"least": -0.02, "greatest": 0.38}}}, "structure": {"cell": {"a": 15.377, "b": 3.743, "c": 9.163, "beta": 99.5}, "sites": [["Li", "4i", 0.049, 0, 0.7527], ["Ti", "4i", 0.115, 0, 0.0939], ["Ti", "4i", 0.167, 0, 0.4354], ["Ti", "4i", 0.2295, 0, 0.7711], ["O", "2a", 0, 0, 0], ["O", "4i", 0.0736, 0, 0.2879], ["O", "4i", 0.1292, 0, 0.6129], ["O", "4i", 0.1584, 0, 0.9049], ["O", "4i", 0.2389, 0, 0.2432], ["O", "4i", 0.2958, 0, 0.5725], ["O", "4i", 0.3531, 0, 0.8878]], "relaxed_in": "r²SCAN", "starting_structure": "a measured one from the Crystallography Open Database", "slab": {"atoms": 189, "thickness_A": 16.8, "surface_cell": {"a": 9.16, "b": 15.38, "gamma": 80.5}}}, "ground_state": {"method": "r²SCAN", "program": "dft", "energy_above_hull_meV_per_atom": 27, "magnetic_order": "none"}, "notes_on_the_results": {"notes": ["The surface stress isn't converged with thickness: a thinner slab gives 1.6 N/m."]}, "run_times": {"this_property": ["The learned potential PET-OMat, first guess at the structure, which DFT may not use (21 atoms): 11 s on 4 vCPUs (Intel Xeon).", "The learned potential PET-OMat, screening and relaxations of candidate slabs, 3 runs (at most 128 atoms): from 88 s (1 face) to 11 min (16 faces) on 16 vCPUs, summing to 18 min.", "r²SCAN relaxation in a fixed cell, 6 runs (cell with vacuum): from 22 s (63 atoms, 6 k-points, 6 steps) to 3.5 min (105 atoms, 6 k-points, 9 steps) on 16 vCPUs, summing to 9.3 min.", "r²SCAN single point, 11 runs: from 9 s (21 atoms, 78 k-points) to 2.6 min (126 atoms, 6 k-points, cell with vacuum) on 16 vCPUs, summing to 7.6 min.", "r²SCAN single point (21 atoms, 63 k-points): 23 s on 4 vCPUs (Intel Xeon).", "r²SCAN single point with band energies, 3 runs (cell with vacuum): from 3.2 min (105 atoms, 9 k-points, bands at 17 k-points) to 4.7 min (189 atoms, 6 k-points, bands at 14 k-points) on 16 vCPUs (Intel Xeon), summing to 12 min.", "r²SCAN single point with band energies, 2 runs (21 atoms, bands at 1 k-point): 14 s (25 k-points) and 17 s (36 k-points) on 4 vCPUs (Intel Xeon).", "HSE06 single point with band energies (21 atoms, 25 k-points, bands at 5 k-points): 15 s on 16 vCPUs (AMD EPYC).", "HSE06 single point, 3 runs (cell with vacuum): from 51 s (63 atoms, 4 k-points) to 7.3 min (126 atoms, 2 k-points) on 16 vCPUs, summing to 9.9 min.", "Together these used 15 vCPU-hours.", "These runs were for 3 cuts of its faces together."]}}